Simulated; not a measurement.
{"series": "Crystals of Au with 1 ligand bound by 1 Cl, 1 ligand bound by 1 P", "what_changes": "the ligands, or the crystal's form", "about": "These values are gathered from the members' own records, and the series may have further members that aren't given here. A pair of members is compared in the methods that have both. The methods disagree on it if two put it in opposite orders, each by more than any stated margin, and it's otherwise too close to tell if one is within that margin. Signs are counted likewise. A percentage is null where the mean size is within the margin. Agreement between methods doesn't show that they're right.", "quantities": [{"quantity": "the static energy of sublimation, in kJ/mol", "methods_and_checks": ["Plane-wave PAW DFT in VASP 6.6.1, at 520 eV, without spin–orbit coupling. rev-vdW-DF2 relaxed the crystal, with its cell and in its starting symmetry unless a mode at Γ proved clearly unstable, and the free molecule. r²SCAN-D4, r²SCAN+rVV10 and, in all but the dearest crystals, PBE0-D4 are single points on those structures. The compound is taken to stay this crystal and to evaporate whole: melting, other crystal forms, the loss of a ligand and decomposition weren't calculated, so a value doesn't show that it can be sublimed. In a check against measurements, rev-vdW-DF2 met our marks for enthalpies and temperatures, but missed our mark for changes between like compounds. They're mostly halides, carbonyls, cyclopentadienyls and β-diketonates, with no amide or alkoxide. Some vibrations, single points and gases' shapes were redone after its first scores. On 69 measured crystals the enthalpy's mean error was 13% in rev-vdW-DF2, 13% in r²SCAN-D4, 19% in r²SCAN+rVV10 and 11% in PBE0-D4, with biases of +8%, +3%, +17% and +3%. Part of that is the measurements', as two of one compound differ by 13% on average, in the 39 that have several. In rev-vdW-DF2 the change between 92 like pairs was off by 14 kJ/mol (81% of its mean size), with the right sign in 40 of the 53 changes of 10 kJ/mol or more. On 29, the kelvins at which a measured pressure is reached were off by 8%, 12%, 8% and 12%, in that order of methods, and the pressures by a mean 1.0, 1.6, 1.0 and 1.7 powers of ten. For the 16 metal-organics, hypothetical packings included, log10 of the calculated pressure over the measured one averaged +1.2, +1.9, +0.1 and +2.4, and 9 M(acac)3's entropies of sublimation were 12 to 20% too high, which r²SCAN+rVV10's high enthalpies offset. Hypothetical packings were off by 24% in 25 enthalpies and 15% in 6 temperatures, in rev-vdW-DF2. The worst temperature, ZrBr4's, was off by -44%."], "members": [{"member": "Au(PF3)Cl (PF3 is FP(F)F) in Pnma, COD 1510089", "note": "A second DFT program, our DFT code, repeated 44 early crystals' static energies on the same structures. It differed by a mean 1.5% in r²SCAN+rVV10, but was always lower in rev-vdW-DF2: by 4 to 7% for compounds with carbon, and by up to 18% for halides.", "rev-vdW-DF2": 78.5, "r²SCAN-D4": 89.0, "r²SCAN+rVV10": 98.3, "PBE0-D4": 89.7}, {"member": "Au(PCl3)Cl (PCl3 is ClP(Cl)Cl) in P2_1/c, COD 1510094", "note": "A second DFT program, our DFT code, repeated 44 early crystals' static energies on the same structures. It differed by a mean 1.5% in r²SCAN+rVV10, but was always lower in rev-vdW-DF2: by 4 to 7% for compounds with carbon, and by up to 18% for halides.", "rev-vdW-DF2": 98.1, "r²SCAN-D4": 97.3, "r²SCAN+rVV10": 107.4, "PBE0-D4": 103.9}], "agreement": {"margin": 2.0, "all methods": {"on_each_member's_sign": {"agree": 2, "disagree": 0}, "on_each_pair's_order": {"agree": 1, "disagree": 0}}, "r²SCAN-D4 against rev-vdW-DF2": {"on_each_member's_sign": {"agree": 2, "disagree": 0}, "on_each_pair's_order": {"agree": 1, "disagree": 0}, "mean_difference": 4.85, "mean_absolute_difference_as_percent_of_the_mean_size": 6.4, "mean_absolute_difference_in_changes_between_members_as_percent_of_their_mean_size": 57.7}, "r²SCAN+rVV10 against rev-vdW-DF2": {"on_each_member's_sign": {"agree": 2, "disagree": 0}, "on_each_pair's_order": {"agree": 1, "disagree": 0}, "mean_difference": 14.6, "mean_absolute_difference_as_percent_of_the_mean_size": 16.5, "mean_absolute_difference_in_changes_between_members_as_percent_of_their_mean_size": 53.6}, "PBE0-D4 against rev-vdW-DF2": {"on_each_member's_sign": {"agree": 2, "disagree": 0}, "on_each_pair's_order": {"agree": 1, "disagree": 0}, "mean_difference": 8.5, "mean_absolute_difference_as_percent_of_the_mean_size": 9.6, "mean_absolute_difference_in_changes_between_members_as_percent_of_their_mean_size": 27.6}}}, {"quantity": "the temperature at which the crystal's vapour pressure is 133 Pa, in K", "methods_and_checks": ["Plane-wave PAW DFT in VASP 6.6.1, at 520 eV, without spin–orbit coupling. rev-vdW-DF2 relaxed the crystal, with its cell and in its starting symmetry unless a mode at Γ proved clearly unstable, and the free molecule. r²SCAN-D4, r²SCAN+rVV10 and, in all but the dearest crystals, PBE0-D4 are single points on those structures. The compound is taken to stay this crystal and to evaporate whole: melting, other crystal forms, the loss of a ligand and decomposition weren't calculated, so a value doesn't show that it can be sublimed. Every method shares rev-vdW-DF2's harmonic vibrations. The crystal has no thermal expansion or disorder, which overstates the entropy of sublimation and the pressure. The gas is ideal, with one conformer and any mirror image. Above its melting point the real pressure is the liquid's, which is lower. In a check against measurements, rev-vdW-DF2 met our marks for enthalpies and temperatures, but missed our mark for changes between like compounds. They're mostly halides, carbonyls, cyclopentadienyls and β-diketonates, with no amide or alkoxide. Some vibrations, single points and gases' shapes were redone after its first scores. On 69 measured crystals the enthalpy's mean error was 13% in rev-vdW-DF2, 13% in r²SCAN-D4, 19% in r²SCAN+rVV10 and 11% in PBE0-D4, with biases of +8%, +3%, +17% and +3%. Part of that is the measurements', as two of one compound differ by 13% on average, in the 39 that have several. In rev-vdW-DF2 the change between 92 like pairs was off by 14 kJ/mol (81% of its mean size), with the right sign in 40 of the 53 changes of 10 kJ/mol or more. On 29, the kelvins at which a measured pressure is reached were off by 8%, 12%, 8% and 12%, in that order of methods, and the pressures by a mean 1.0, 1.6, 1.0 and 1.7 powers of ten. For the 16 metal-organics, hypothetical packings included, log10 of the calculated pressure over the measured one averaged +1.2, +1.9, +0.1 and +2.4, and 9 M(acac)3's entropies of sublimation were 12 to 20% too high, which r²SCAN+rVV10's high enthalpies offset. Hypothetical packings were off by 24% in 25 enthalpies and 15% in 6 temperatures, in rev-vdW-DF2. The worst temperature, ZrBr4's, was off by -44%."], "members": [{"member": "Au(PF3)Cl (PF3 is FP(F)F) in Pnma, COD 1510089", "note": "A second DFT program, our DFT code, repeated 44 early crystals' static energies on the same structures. It differed by a mean 1.5% in r²SCAN+rVV10, but was always lower in rev-vdW-DF2: by 4 to 7% for compounds with carbon, and by up to 18% for halides.", "rev-vdW-DF2": 318.0, "r²SCAN-D4": 363.0, "r²SCAN+rVV10": 404.0, "PBE0-D4": 366.0}, {"member": "Au(PCl3)Cl (PCl3 is ClP(Cl)Cl) in P2_1/c, COD 1510094", "note": "A second DFT program, our DFT code, repeated 44 early crystals' static energies on the same structures. It differed by a mean 1.5% in r²SCAN+rVV10, but was always lower in rev-vdW-DF2: by 4 to 7% for compounds with carbon, and by up to 18% for halides.", "rev-vdW-DF2": 391.0, "r²SCAN-D4": 388.0, "r²SCAN+rVV10": 431.0, "PBE0-D4": 416.0}], "agreement": {"margin": 5.0, "all methods": {"on_each_member's_sign": {"agree": 2, "disagree": 0}, "on_each_pair's_order": {"agree": 1, "disagree": 0}}, "r²SCAN-D4 against rev-vdW-DF2": {"on_each_member's_sign": {"agree": 2, "disagree": 0}, "on_each_pair's_order": {"agree": 1, "disagree": 0}, "mean_difference": 21.0, "mean_absolute_difference_as_percent_of_the_mean_size": 6.8, "mean_absolute_difference_in_changes_between_members_as_percent_of_their_mean_size": 65.8}, "r²SCAN+rVV10 against rev-vdW-DF2": {"on_each_member's_sign": {"agree": 2, "disagree": 0}, "on_each_pair's_order": {"agree": 1, "disagree": 0}, "mean_difference": 63.0, "mean_absolute_difference_as_percent_of_the_mean_size": 17.8, "mean_absolute_difference_in_changes_between_members_as_percent_of_their_mean_size": 63.0}, "PBE0-D4 against rev-vdW-DF2": {"on_each_member's_sign": {"agree": 2, "disagree": 0}, "on_each_pair's_order": {"agree": 1, "disagree": 0}, "mean_difference": 36.5, "mean_absolute_difference_as_percent_of_the_mean_size": 10.3, "mean_absolute_difference_in_changes_between_members_as_percent_of_their_mean_size": 31.5}}}]}